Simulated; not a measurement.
{"formula": "AuI", "space_group": "P4_2/ncm", "property": "phonon spectrum", "method": {"name": "harmonic phonons by finite displacements in r²SCAN+rVV10", "program": "The DFT code for the forces and phonopy 4.13 for the interpolation, with our own scripts for the force constants and sums", "known_error": "In our tests of r²SCAN on insulators without moments, the highest optical frequency at Γ, without any longitudinal shift, was typically 1.3% from the measured one (91 crystals) and the entropy at 298 K 1.2% (62), with nine in ten within about 6 and 4%, but one soft polar mode was 30% too low."}, "notes": ["The force constants are from frozen waves at 6 distinct wavevectors, on a superlattice that is at least 8 Å across.", "The LO–TO splitting is from Born charges and ε∞ found by perturbation theory with r²SCAN.", "The sums over the modes are given whether or not the crystal survives to each temperature, and leave out anharmonicity and thermal expansion.", "An instability between the calculated wavevectors could be missed, as could a weak one to a uniform strain.", "The Debye temperature is that of a Debye spectrum with the same mean frequency, and can lie far from the usual one, which rests on the sound waves.", "The dispersion's lines are in the reciprocal axes of the conventional cell, and run from Γ up to the wave that doubles the primitive cell. A point with * is interpolated, which is least sure for the lowest branches, and can make a real mode imaginary. At ζ = 0 the longitudinal modes have their shift for that direction. On a superlattice under 10 Å across, a low mode with * can be off by half or more, as one was in our test of HfVGe.", "The values leave out spin–orbit coupling.", "The remaining notes are on the crystal's structure and ground state.", "In our tests on compounds of Rh, Ir, Pd, Pt or Au with oxygen or a halogen, the gap in r²SCAN+rVV10 was typically 30 to 50% narrower than HSE06's, which may itself be too wide.", "With spin–orbit coupling a gap in r²SCAN+rVV10 is usually too narrow, so it needn't be nearer the real one than the gap without."], "caution": "Some of these results are doubtful; see the notes after them.", "structure": {"origin_choice": 2, "cell": {"a": 4.249, "c": 14.137}, "sites": [["Au", "4c", 0, 0, 0.5], ["I", "4e", 0.25, 0.25, 0.1528]], "relaxed_in": "r²SCAN+rVV10", "starting_structure": "a measured one from the Crystallography Open Database"}, "values": {"has_imaginary_modes": false, "highest_frequency_cm-1": 200, "optical_frequencies_at_gamma_cm-1": [18, 18, 26, 34, 34, 45, 45, 50, 50, 57, 60, 72, 72, 98, 98, 148, 153, 153, 154, 194, 200], "frequencies_at_zone_boundary_cm-1": {"Z": [10, 10, 13, 13, 19, 19, 35, 35, 47, 47, 48, 48, 58, 58, 72, 72, 98, 98, 151, 151, 153, 153, 199, 199], "X": [26, 26, 29, 29, 37, 37, 39, 39, 51, 51, 52, 52, 57, 57, 58, 58, 120, 120, 123, 123, 183, 183, 185, 185], "R": [28, 28, 28, 28, 38, 38, 38, 38, 52, 52, 52, 52, 57, 57, 57, 57, 122, 122, 122, 122, 184, 184, 184, 184], "A": [31, 31, 33, 33, 36, 36, 46, 46, 50, 50, 63, 63, 69, 69, 80, 80, 113, 113, 144, 144, 162, 162, 196, 196], "M": [31, 31, 33, 33, 36, 36, 46, 46, 50, 50, 64, 64, 69, 69, 80, 80, 113, 113, 144, 144, 162, 162, 196, 196]}, "dispersion_cm-1": {"(ζ, 0, 0)": {"ζ = 0": [0, 0, 0, 18, 18, 26, 34, 34, 45, 47, 50, 52, 57, 60, 72, 72, 98, 98, 148, 153, 154, 154, 194, 200], "ζ = 1/8*": [8, 9, 18, 20, 22, 23, 37, 40, 45, 47, 51, 53, 55, 57, 70, 70, 100, 101, 142, 144, 159, 164, 194, 199], "ζ = 1/4*": [14, 19, 20, 22, 33, 34, 41, 43, 45, 45, 53, 53, 55, 55, 66, 66, 106, 108, 135, 135, 168, 172, 192, 195], "ζ = 3/8*": [21, 24, 26, 27, 40, 40, 41, 42, 43, 44, 54, 54, 57, 58, 60, 60, 113, 117, 126, 129, 176, 179, 189, 189], "ζ = 1/2": [26, 26, 29, 29, 37, 37, 39, 39, 51, 51, 52, 52, 57, 57, 58, 58, 120, 120, 123, 123, 183, 183, 185, 185]}, "(ζ, ζ, 0)": {"ζ = 0": [0, 0, 0, 18, 18, 26, 34, 34, 45, 47, 50, 52, 57, 60, 72, 72, 98, 98, 148, 153, 154, 154, 194, 200], "ζ = 1/8*": [11, 12, 19, 19, 24, 31, 42, 43, 45, 46, 51, 54, 55, 56, 66, 72, 100, 105, 135, 150, 154, 170, 193, 198], "ζ = 1/4*": [21, 21, 25, 25, 37, 43, 45, 45, 49, 53, 55, 55, 56, 57, 61, 74, 106, 120, 121, 148, 157, 184, 184, 196], "ζ = 3/8*": [28, 29, 32, 36, 37, 39, 40, 46, 47, 49, 62, 62, 65, 66, 73, 78, 111, 114, 136, 146, 160, 171, 193, 196], "ζ = 1/2": [31, 31, 33, 33, 36, 36, 46, 46, 50, 50, 64, 64, 69, 69, 80, 80, 113, 113, 144, 144, 162, 162, 196, 196]}, "(0, 0, ζ)": {"ζ = 0": [0, 0, 0, 18, 18, 26, 34, 34, 45, 45, 50, 50, 57, 60, 72, 72, 98, 98, 148, 153, 153, 154, 197, 200], "ζ = 1/8*": [3, 3, 5, 17, 17, 25, 34, 34, 45, 45, 50, 50, 57, 60, 72, 72, 98, 98, 149, 153, 153, 154, 197, 200], "ζ = 1/4*": [6, 6, 10, 16, 16, 24, 35, 35, 46, 46, 49, 49, 57, 59, 72, 72, 98, 98, 149, 153, 153, 153, 198, 200], "ζ = 3/8*": [9, 9, 14, 14, 15, 22, 35, 35, 46, 46, 48, 48, 58, 59, 72, 72, 98, 98, 150, 152, 153, 153, 198, 200], "ζ = 1/2": [10, 10, 13, 13, 19, 19, 35, 35, 47, 47, 48, 48, 58, 58, 72, 72, 98, 98, 151, 151, 153, 153, 199, 199]}}, "density_of_states": {"bin_width_cm-1": 20, "percent_of_modes": [4, 21, 30, 12, 0, 8, 6, 4, 6, 9, 0]}, "mean_frequency_cm-1": 80, "mean_frequency_by_element_cm-1": {"Au": 68, "I": 93}, "debye_temperature_of_the_mean_frequency_K": 154, "widest_gap_cm-1": 18, "branch_groups": [{"branches": 16, "range_cm-1": [0, 80], "kinetic_energy_percent": {"Au": 61, "I": 39}}, {"branches": 8, "range_cm-1": [98, 200], "kinetic_energy_percent": {"I": 72, "Au": 28}}], "zero_point_energy_meV_per_atom": 15.0, "vibrational_free_energy_meV_per_atom": {"50 K": 12, "100 K": 0, "200 K": -40, "298 K": -91, "600 K": -292, "1000 K": -619}, "vibrational_entropy_J_per_K_mol_atoms": {"50 K": 15.7, "100 K": 29.1, "200 K": 45.0, "298 K": 54.7, "600 K": 72.0, "1000 K": 84.7}, "isochoric_heat_capacity_J_per_K_mol_atoms": {"50 K": 16.6, "100 K": 21.7, "200 K": 24.0, "298 K": 24.5, "600 K": 24.8, "1000 K": 24.9}, "isochoric_specific_heat_at_298_K_J_per_g_K": 0.151, "mean_on_site_force_constant_N_per_m": {"Au": 88, "I": 86}, "rms_displacement_along_one_axis_at_298_K_Å": {"Au": 0.172, "I": 0.169}, "rms_displacement_along_one_axis_at_0_K_Å": {"Au": 0.045, "I": 0.048}, "rms_displacement_by_axis_at_298_K_Å": {"Au": {"c": 0.177, "perpendicular to c": 0.17}, "I": {"c": 0.161, "perpendicular to c": 0.173}}}, "measured": ["Measured: heat capacity 12.39 cal/(mol K) (298 K).", "Measured: standard entropy 28.5 cal/(mol K) (298 K)."], "ground_state": {"method": "r²SCAN+rVV10", "program": "dft", "energy_above_hull_meV_per_atom": 4, "magnetic_order": "none"}, "notes_on_the_results": {"notes": ["The optical frequencies at Γ are without the shift of the longitudinal modes, which takes none above the highest.", "The zone's boundary is listed only where a wave doubles the cell. The softest mode there has 60% of its kinetic energy on Au and 40% on I, and moves the atoms mostly perpendicular to c.", "The displacements are rough, since they rest on long waves that slide layers, chains or molecules past one another."]}, "run_times": {"this_property": ["r²SCAN+rVV10 single point (8 atoms, 128 k-points): 15 s on 4 vCPUs (AMD EPYC).", "r²SCAN+rVV10 single point, 19 runs: from 11 s (8 atoms, 128 k-points) to 25 s (16 atoms, 64 k-points) on 16 vCPUs (AMD EPYC), summing to 5.8 min.", "r²SCAN DFPT permittivity and Born charges with their ground state (8 atoms, 64 k-points, further k-points of its own for the field's response): 21 s on 16 vCPUs (AMD EPYC).", "phonopy, phonon spectrum and thermal properties from given force constants (8 atoms): 2 s on 4 vCPUs (AMD EPYC).", "phonopy, phonon density of states from given force constants (8 atoms): 2 s on 4 vCPUs (AMD EPYC).", "phonopy, phonon dispersion from given force constants (8 atoms): 2 s on 4 vCPUs (AMD EPYC).", "Together these used 99 vCPU-minutes."]}}